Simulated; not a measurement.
{"formula": "Y2Co2Cu", "space_group": "Immm", "property": "magnetic moments under pressure", "method": {"name": "r²SCAN, from cells of slightly less and more volume with the shape and atoms relaxed, at 0 K", "program": "dft", "known_error": "In our tests of r²SCAN on three strongly magnetic metals, the net moment's fall with pressure was within 12% of the measured one in two of them, but three times too small in YFe₂, and in 29 crystals whose d ln m/d ln V was 1 or more, another meta-GGA found no magnetic order in half, and typically differed by a factor of two in the rest."}, "notes": ["The remaining notes are on the crystal's structure and ground state.", "r²SCAN puts the magnetic metals Cr, Fe and Co too low in energy beside many of their compounds, so one that has been made can seem unstable, most of all where that element is among its competing phases.", "r²SCAN can give a metal moments that are too large, or that the real one lacks, and can choose the wrong order."], "structure": {"cell": {"a": 4.381, "b": 4.801, "c": 8.573}, "sites": [["Y", "4i", 0, 0, 0.3078], ["Co", "4g", 0, 0.2546, 0], ["Cu", "2b", 0, 0.5, 0.5]], "relaxed_in": "r²SCAN", "starting_structure": "a calculated one from the Alexandria database"}, "values": {"log_moment_slope_with_log_volume": 1.44, "hydrostatic_bulk_modulus_GPa": 90.6}, "ground_state": {"method": "r²SCAN", "program": "dft", "energy_above_hull_meV_per_atom": 64, "magnetic_order": "antiferromagnetic"}, "notes_on_the_results": {"notes": ["With 2% less and more volume (steps of 0.02 in ln V), and the shape and atoms relaxed, in the same magnetic order, the pressure changes by +1.89 and −1.73 GPa, which is a bulk modulus of 90.6 GPa. Each 1% of volume changes a by 0.30%, b by 0.26% and c by 0.43%.", "The integral of the spin density's size, which is 0.79 μB per atom, changes by −2.89% when squeezed and by +2.89% when stretched, so d ln m/d ln V is 1.44."]}, "run_times": {"this_property": ["r²SCAN relaxation in a fixed cell, 6 runs (10 atoms, 448 k-points, spin-polarised): from 14 s (1 step) to 26 s (4 steps) on 16 vCPUs (AMD EPYC), summing to 2.0 min."]}}